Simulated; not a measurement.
{"formula": "SrCaNF", "space_group": "R3m", "property": "point defect", "of": {"defect": "Ca vacancy"}, "method": {"name": "r²SCAN supercell at one k-point, searched from several starting structures in PBEsol, corrected for its size, and set against HSE06's band edges", "program": "VASP 6.6.1, with our DFT code for the band edges and the permittivity, and pydefect 0.10.1 for the correction", "known_error": "This sort of defect wasn't checked systematically, but donors' levels deeper than 0.1 eV were 0.4 eV from measured ones on average, and anion vacancies' 0.6 eV, and localised holes were up to 0.8 eV too deep; formation energies were 0.5 eV off for Schottky and Frenkel pairs, nearly all in halides, and a like calculation of neutral oxygen vacancies was 0.8 eV off."}, "notes": ["Charges from +4 to −2 were calculated, in a supercell of 48 atoms whose images lie 9.6 Å apart. There, at one mean-value k-point, away from Γ, VASP relaxed 38 defect structures with PBEsol, and then, with r²SCAN, the best at each charge that the defect held. A relaxation stops, often at its first step in the second functional, once it is predicted to gain under 4 meV more in the first or 8 meV in the second, and that gain is counted. One that runs out of steps may have up to 50 meV left. The size correction (after Kumagai and Oba) uses a static permittivity of 12 to 22 by axis.", "At a charge of 0 or above, the vacancy's holes can bond the anions around it in many ways. So further starting structures brought those anions together, or moved one towards the empty site. The most promising new structures, if any, were also relaxed in r²SCAN, and count where it finds them clearly lower. A still lower one isn't ruled out.", "F₂ and N₂ are taken as no richer than at 1000 K and 1 bar, and all else is at 0 K.", "Each charge's spin was chosen at a k-point that splits degenerate levels, and in PBEsol unless another came close there, so a higher one may be the true one. Only the nearest neighbours are listed, so longer bonds may be left out. HSE06 often makes so wide a gap too narrow, by a few tenths of an eV or, in the widest, by over 2 eV, so levels may lie further from one edge or both than is given, and one just inside the true gap may be missed. The edges' error also passes into the formation energies of charged states, and of those with a shallow or localised carrier.", "The remaining notes are on the crystal's structure and ground state.", "The gap in r²SCAN is typically 20 to 30% too narrow, by our tests."], "caution": "Some of these results are doubtful; see the notes after them.", "values": {"host_band_gap_eV": 2.85, "stable_charges": null, "transition_levels": [{"charges": "0/-1", "above_valence_band_eV": null, "below_conduction_band_eV": null}, {"charges": "-1/-2", "above_valence_band_eV": 1.3, "below_conduction_band_eV": 1.55, "kind": "hole localised at the defect"}], "formation_energy_with_fermi_level_at_valence_band_top_eV": {"+4": null, "+3": 0.59, "0": null, "-1": 4.66, "-2": 5.95}, "formation_energy_with_fermi_level_in_mid_gap_eV": null, "growth_for_these_energies": {"favours_the_defect": "most", "chemical_potentials_from_elements_at_0_K_eV": {"Ca": -0.98}, "in_equilibrium_with": ["the phases into which the crystal would decompose, in its place", "N₂ gas at 1000 K and 1 bar", "solid Ca₂NF from the Materials Project", "solid Sr₂NF (structure by analogy)", "solid SrF₂ from the Materials Project"]}, "opposite_growth": {"chemical_potentials_from_elements_at_0_K_eV": {"Ca": -0.63}, "in_equilibrium_with": ["the phases into which the crystal would decompose, in its place", "solid Ca₂NF from the Materials Project", "solid Sr₂NF (structure by analogy)", "solid SrF₂ from the Materials Project", "solid Sr₂N from the Materials Project"], "adds_to_formation_energy_eV": 0.35}, "unpaired_electrons": {"-1": null, "-2": null}}, "structure": {"cell": {"a": 3.644, "c": 17.791}, "sites": [["Sr", "3a", 0, 0, 0], ["Ca", "3a", 0, 0, 0.4805], ["N", "3a", 0, 0, 0.7462], ["F", "3a", 0, 0, 0.2378]], "relaxed_in": "r²SCAN", "starting_structure": "a calculated one from the Open Quantum Materials Database"}, "ground_state": {"method": "r²SCAN", "program": "our DFT code", "energy_above_hull_meV_per_atom": 21, "magnetic_order": "none"}, "notes_on_the_results": {"notes": ["Aligned by the mean electrostatic potential, HSE06's valence-band top lies 0.52 eV below r²SCAN's, and its conduction-band bottom 0.12 eV above r²SCAN's, whose gap is 2.21 eV with the supercell's settings. Unless it is said below, a deep level stays put while those edges move, so its depth changes by that edge's shift.", "The level (0/−1) isn't given: a further hole may well be held like the one before it, but this method can't show how deeply. At the level (−1/−2) the hole is localised on a single N (one with 2 Ca and 3 Sr neighbours). Its energy is taken from the orbital that it empties, in the distorted cell with that orbital filled, since r²SCAN would spread it out, and moves with the valence-band top from r²SCAN to HSE06. It isn't clear whether one of its orbitals shifts with a band edge from r²SCAN to HSE06, which leaves its level (+3/+2) unsettled.", "At a charge of −2, its 3 nearest N (at first 2.42 Å away) move about 0.25 Å outwards, and its 3 nearest F (at first 2.65 Å away) move about 0.25 Å outwards. At a charge of +2, with two unpaired electrons and 57% of the atoms' spin on two N, one N atom nearby moves 2.7 Å, into the empty site, and then has 1 N at 1.22 Å. At a charge of +3, with one unpaired electron and 69% of the atoms' spin on three Sr and two Ca, one N atom nearby moves 2.6 Å, into the empty site, and then has 2 N at 1.34 Å. At a charge of +4, one N atom nearby moves 2.4 Å, into the empty site, and then has 2 N at 1.31 to 1.35 Å. At a charge of −1 the defect has the localised hole. 65% of its orbital is on one N, with 11% on one Sr and 7% on another N nearby. The first N's 2 bonds to Ca, of 2.35 Å, lengthen by 0.10 Å, and its 3 bonds to Sr, of 2.36 to 2.49 Å, lengthen by between 0.03 and 0.08 Å.", "These energies put the crystal 21 meV per atom above its competing phases of other formulas, which is within the functional's error, so it is taken as level with them, which narrows the chemical potentials' range or fixes them.", "Where this defect's charge is +4, +3 or +2, an atom has left its site, or a carrier lies some way off, so the defect has no clear centre. The size correction's point charge is then put at whichever of several places, among the defect's parts, makes the correction largest. One point charge describes so extended a defect only roughly, so those energies and their levels are less sure.", "With the Fermi level at the valence-band top, Sr on Ca's site and a distant vacancy of Sr together cost 1.3 eV less, so there this vacancy may turn into such a pair. By this method a hole also traps itself in the perfect crystal, by 0.49 eV, so no more than the rest of its depth binds it to the defect. Whether a charge more positive than 0 is stable isn't known, since that turns on an energy that this method can't give.", "These numbers aren't settled, and are only for information. The charges that came out stable are +4, +3, +2, −1 and −2.", "Separate calculations, on this crystal or similar ones, suggest that, at a charge of +4, +1, 0, −1 or −2, the vacancy may have a lower structure than this search found. So the values that this is estimated to change most aren't given, and others may be off by some tenths of an eV. The other values and notes are for the structures that were found, which may persist behind a barrier that wasn't calculated.", "At one or more charges, the potentials at the distant atoms, on which the correction for the supercell's size is aligned, disagree among themselves. So that correction is unusually uncertain there, and the values that it's likeliest to spoil aren't given."]}, "run_times": {"this_property": ["Our DFT code, r²SCAN single point (4 atoms, 196 k-points): 6 s on 4 vCPUs (Intel Xeon).", "Our DFT code, HSE06 single point with band energies (4 atoms, 196 k-points, bands at 2 k-points): 16 s on 16 vCPUs (AMD EPYC).", "Our DFT code, r²SCAN single point with band energies (4 atoms, 256 k-points, bands at 4 k-points): 6 s on 4 vCPUs (Intel Xeon).", "Our DFT code, r²SCAN DFPT Γ-point phonons, permittivity and Born charges with their ground state (4 atoms, 242 k-points, further k-points of its own for the field's response): 27 s on 4 vCPUs (Intel Xeon).", "pydefect, finite-size charge corrections, 47 runs: 1 to 3 s each on 4 vCPUs, summing to 1.8 min.", "Its runs, timed or not, include those on the perfect crystal, and any on an element, but not those behind its hull of competing phases."]}}